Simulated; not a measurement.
{"formula": "Rb4Co2S5", "space_group": "P-1", "property": "electric field gradients and quadrupole couplings", "method": {"name": "r²SCAN+rVV10", "program": "dft", "known_error": "In our tests on 74 crystals, none a known magnet or with a U, 83 quadrupole couplings lay typically 10% from the measured ones, but small ones can be far off, and in four salts with nearly degenerate d orbitals Fe's Mössbauer splittings were mostly 1.6 to 3 times too large."}, "notes": ["The gradients are for atoms at rest. Vzz is the tensor's principal value of largest size. A coupling is the size of eQVzz/h, for the isotope's tabulated quadrupole moment Q (Stone, IAEA, INDC(NDS)-0833, 2021). A site's number counts its element's sites in the structure's order.", "The gradients are those of the magnetic state, whose order, uneven filling of the orbitals or slight distortion can give a site a gradient or an asymmetry that the structure's symmetry forbids. Where it makes a site's atoms differ, the largest is given. An NQR line leaves out the hyperfine field of that order, which would split it.", "The remaining notes are on the crystal's structure and ground state.", "r²SCAN's large moments can open a gap in a chalcogenide or pnictide of Fe, Co or Ni that is really a metal, as FeSe is, though a real gap may also be over twice as wide.", "r²SCAN+rVV10 can choose the wrong magnetic order, or give one to a crystal that really has none."], "structure": {"cell": {"a": 7.184, "b": 8.51, "c": 10.276, "alpha": 77.14, "beta": 85.94, "gamma": 80.77}, "sites": [["Rb", "2i", 0.043, 0.1175, 0.2441], ["Rb", "2i", 0.2168, 0.5727, 0.3682], ["Rb", "2i", 0.4111, 0.7888, 0.9928], ["Rb", "2i", 0.4179, 0.8269, 0.5873], ["Co", "2i", 0.0899, 0.4182, 0.9058], ["Co", "2i", 0.2716, 0.227, 0.7116], ["S", "2i", 0.0935, 0.1621, 0.9], ["S", "2i", 0.1418, 0.1921, 0.5377], ["S", "2i", 0.2058, 0.4536, 0.0892], ["S", "2i", 0.2625, 0.4937, 0.7198], ["S", "2i", 0.4475, 0.9096, 0.2617]], "relaxed_in": "r²SCAN+rVV10", "starting_structure": "a guess, made by putting other elements into another crystal's structure, and relaxing or resizing it with learned potentials"}, "values": {"sites": {"Rb1": {"Vzz_1e21_V_per_m2": 4.86, "asymmetry": 0.64, "isotope": "87Rb", "quadrupole_coupling_size_MHz": 15.7, "highest_NQR_line_MHz": 8.35}, "Rb2": {"Vzz_1e21_V_per_m2": 2.46, "asymmetry": 0.17, "isotope": "87Rb", "quadrupole_coupling_size_MHz": 7.94, "highest_NQR_line_MHz": 3.99}, "Rb3": {"Vzz_1e21_V_per_m2": 3.39, "asymmetry": 0.32, "isotope": "87Rb", "quadrupole_coupling_size_MHz": 11.0, "highest_NQR_line_MHz": 5.57}, "Rb4": {"Vzz_1e21_V_per_m2": -1.53, "asymmetry": 0.49, "isotope": "87Rb", "quadrupole_coupling_size_MHz": 4.94, "highest_NQR_line_MHz": 2.57}, "Co1": {"Vzz_1e21_V_per_m2": 8.93, "asymmetry": 0.25, "Vzz_axis": "at 52° to its shortest bond (to S)", "isotope": "59Co", "quadrupole_coupling_size_MHz": 90.7, "highest_NQR_line_MHz": 19.3}, "Co2": {"Vzz_1e21_V_per_m2": -9.78, "asymmetry": 0.58, "Vzz_axis": "at 57° to its shortest bond (to S)", "isotope": "59Co", "quadrupole_coupling_size_MHz": 99.3, "highest_NQR_line_MHz": 20.5}, "S1": {"Vzz_1e21_V_per_m2": -6.03, "asymmetry": 0.53, "isotope": "33S", "quadrupole_coupling_size_MHz": 10.1, "highest_NQR_line_MHz": 5.29}, "S2": {"Vzz_1e21_V_per_m2": 4.06, "asymmetry": 0.63, "isotope": "33S", "quadrupole_coupling_size_MHz": 6.81, "highest_NQR_line_MHz": 3.63}, "S3": {"Vzz_1e21_V_per_m2": -9.01, "asymmetry": 0.12, "isotope": "33S", "quadrupole_coupling_size_MHz": 15.1, "highest_NQR_line_MHz": 7.58}, "S4": {"Vzz_1e21_V_per_m2": -5.4, "asymmetry": 0.25, "isotope": "33S", "quadrupole_coupling_size_MHz": 9.06, "highest_NQR_line_MHz": 4.58}, "S5": {"Vzz_1e21_V_per_m2": 4.01, "asymmetry": 0.78, "isotope": "33S", "quadrupole_coupling_size_MHz": 6.72, "highest_NQR_line_MHz": 3.69}}}, "ground_state": {"method": "r²SCAN+rVV10", "program": "dft", "energy_above_hull_meV_per_atom": 12, "magnetic_order": "antiferromagnetic"}, "notes_on_the_results": {"notes": ["By Löwdin's projections, Co1's d orbitals hold 7.49 electrons, and dxy + dx²−y² − (dxz + dyz)/2 − dz² is +0.34, with z along the axis of Vzz; Co2's d orbitals hold 7.40 electrons, and dxy + dx²−y² − (dxz + dyz)/2 − dz² is −0.32, with z along the axis of Vzz. These counts move charge from anions to cations, so they compare only between sites with like neighbours, and to about 0.03 electron. A positive imbalance makes Vzz more positive, but uneven p orbitals, which aren't counted, often outweigh it."]}, "run_times": {"this_property": ["r²SCAN+rVV10 single point with electric field gradients (22 atoms, 72 k-points, spin-polarised): 4.3 min on 16 vCPUs (Intel Xeon).", "r²SCAN+rVV10 single point (22 atoms, 72 k-points, spin-polarised): 3.7 min on 16 vCPUs (Intel Xeon).", "Together these used 2.1 vCPU-hours."]}}